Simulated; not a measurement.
{"property": "adsorption energy beyond DFT", "adsorbate": "AlMe3", "adsorbate_name": "trimethylaluminium", "adsorbate_formula": "C3H9Al", "surface": "bare cubic TaN(100), distorted", "series": ["Adsorption of the methylaluminium chlorides on bare cubic TaN(100), distorted, changing the number of Cl", "Adsorption of compounds of Al on bare cubic TaN(100), distorted, changing the ligands", "Adsorption of the compounds MMe3 on bare cubic TaN(100), distorted, changing the central atom M", "Adsorption of AlMe3 on the bare (100) faces of cubic nitrides and carbides, changing the compound"], "definition": "The energy of the slab with one adsorbate, less those of the relaxed clean slab and the free adsorbate, so that a negative one means binding. It has no zero-point, thermal or spin–orbit term.", "slab": "The slab was cut from the bulk crystal, with 3 atomic layers. The lowest is held at the bulk's places. The best arrangements from annealing with the learned potential PET-MAD-S were at most 0.01 eV lower in DFT. Its cell has 48 Ta and 48 N, and one adsorbate on one side, which is 0.65 per nm².", "structures": "A value beyond DFT is from single points on r²SCAN+rVV10's lattice and structures, and not at its own minimum. The structure with the adsorbate is the lowest found in which it stays whole, from poses that learned potentials proposed. Its Al is bonded to 1 N of the surface; 2 of its C are each bonded to 1 Ta of the surface; 2 of its H are each bonded to 1 Ta of the surface.", "methods": {"RPA": "Exact exchange and the RPA's correlation on PBEsol's orbitals, with PAW, cutoffs of 570 eV for the orbitals and 200 eV for the response, and the DFT code's own corrections for that cutoff and for the mesh. It takes the whole slab, without spin, in a cell 22 Å high, with a shifted 2×2 mesh, and the free adsorbate in a box. The slab has Fermi–Dirac smearing of 0.1 eV.", "the functionals": "Plane-wave PAW DFT, with a dipole correction and Gaussian smearing of 0.2 eV, extrapolated to none. r²SCAN+rVV10 relaxed the slabs at a cutoff of 570 eV with a Γ-centred 3×3 mesh. rev-vdW-DF2 and vdW-DF2 each relaxed the lowest structure and its references again, with no search of its own (so a looser form may be lower in it) and with the slab scaled to its own lattice, at 510 eV (570 for vdW-DF2). The free adsorbate is in a box, at Γ with 0.01 eV of smearing, relaxed from a conformer that the learned potential OrbMol chose. The DFT code's cutoffs are the middle of a smooth edge, and its single points have its search for lower electronic states. The slab's runs have no spin."}, "known_errors": {"beyond DFT": "This sort of face and adsorbate is unchecked against measurements. In tests of convergence alone, a finer mesh or a higher response cutoff moved the RPA by 0.01 eV (1%) on average.", "the functionals": "Against 5 measured energies of small molecules on RuO₂, IrO₂ and TiN, r²SCAN+rVV10 failed our check. It missed them by 0.47 eV on average (41% of their mean), mostly binding too strongly. The other methods' errors in the energies were 31% in rev-vdW-DF2, 17% in vdW-DF2 and 36% in RPBE. None of those adsorbates had Al. Against the RPA on its own structures, on Cu, Ru, Mo and TiN, r²SCAN+rVV10 bound molecules more strongly by 0.42 eV on average (44%, in 38 cases), and atoms and radicals by 0.45 eV (12%, in 17). rev-vdW-DF2 did so by 21% and 13%. In 70 random cases, two searches that were at least as thorough as this one differed by over 0.05 eV in five (by up to 1.2 eV, or about 50%), and in a sixth only one of them found a minimum with the molecule whole. So a lower structure is missed in a few per cent or more. In 25 cases, 1.3 to 2 times the area moved the energy by 0.02 eV on average (1%), and 0.19 at most. On ten metallic faces two more held layers moved CO's and O's energies by 0.06 eV on average (2%), and by 0.13 at most. "}, "notes": ["Real cubic TaN has vacancies. This perfect, thin slab distorts, which lifts one top N in four and lowers the energy by about 0.17 eV for each top Ta. That pattern is this cell's, not a measured one, and an adsorbate can change it.", "The energies count from a single molecule, but its vapour can be largely dimers or larger clusters, from which it would bind less strongly.", "The energies here count from a higher, metastable form."], "adsorption_energy_eV": {"RPA": -2.01, "r²SCAN+rVV10": -2.47, "rev-vdW-DF2": -2.05, "vdW-DF2": -1.28}, "agreement": "All the methods agree on the sign.", "structure": {"about": "In Å, from the slab's nearest atom, with z along the outward normal.", "cell_ang": [[12.409, 0.0, 0.0], [0.0, 12.409, 0.0], [0.0, 0.0, 26.0]], "adsorbate": ["Al -0.32 0.00 1.88", "C 1.33 0.00 2.96", "H 1.98 0.87 2.81", "H 1.97 -0.88 2.81", "H 1.05 0.00 4.02", "C -1.39 -1.66 2.36", "H -1.89 -1.19 3.22", "H -0.64 -2.36 2.75", "H -2.20 -2.30 1.97", "C -1.38 1.66 2.36", "H -1.89 1.20 3.22", "H -0.63 2.36 2.75", "H -2.19 2.30 1.97"], "nearest_atoms_of_the_slab": ["N 0.00 0.00 0.00", "N -3.23 3.14 0.13", "N -3.23 -3.13 0.13", "Ta -1.70 1.62 -0.15", "Ta -1.70 -1.62 -0.15", "N -0.06 3.14 -0.03", "N -0.06 -3.14 -0.03", "N -3.12 0.00 0.23", "N 3.08 0.00 0.08", "Ta 1.68 1.69 -0.18", "Ta 1.68 -1.69 -0.18", "Ta -1.72 4.76 -0.19", "Ta -1.72 -4.76 -0.19", "N 3.06 -3.13 0.56", "N 3.06 3.13 0.56", "Ta -4.64 -1.45 -0.19", "Ta -4.64 1.45 -0.19"]}, "run_times": ["the RPA on PBEsol's orbitals, in the DFT code, 2 runs (96 to 109 atoms): 456 to 473 s each on one H200.", "the RPA on PBEsol's orbitals, for the free adsorbate, in the DFT code (13 atoms): 27 s on one H100."]}